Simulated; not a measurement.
{"formula": "Mn2CoPd", "space_group": "P4/mmm", "property": "electric field gradients and quadrupole couplings", "method": {"name": "r²SCAN", "program": "our DFT code", "known_error": "In our tests on 74 crystals, none a known magnet or with a U, 83 quadrupole couplings lay typically 10% from the measured ones, but small ones can be far off, and in four salts with nearly degenerate d orbitals Fe's Mössbauer splittings were mostly 1.6 to 3 times too large."}, "notes": ["The gradients are for atoms at rest. Vzz is the tensor's principal value of largest size. A coupling is the size of eQVzz/h, for the isotope's tabulated quadrupole moment Q (Stone, IAEA, INDC(NDS)-0833, 2021).", "The gradient at Pd is what is left of large parts that cancel. In our repeats of gradients over 0.3 × 10²¹ V/m² that passed our other checks, our DFT code's and VASP's sizes differed by over a quarter at 3 of 36 sites of Pd and 12 of 55 of Pt.", "The gradients are those of the magnetic state, whose order, uneven filling of the orbitals or slight distortion can give a site a gradient or an asymmetry that the structure's symmetry forbids. Where it makes a site's atoms differ, the largest is given. An NQR line leaves out the hyperfine field of that order, which would split it.", "The remaining notes are on the crystal's structure and ground state.", "r²SCAN puts the magnetic metals Cr, Fe and Co too low in energy beside many of their compounds, so one that has been made can seem unstable, most of all where that element is among its competing phases.", "r²SCAN can give a metal moments that are too large, or that the real one lacks, and can choose the wrong order.", "r²SCAN's large moments on Mn made several metals' volumes over 5% too large in our tests."], "caution": "Some of these results are doubtful; see the notes after them.", "structure": {"cell": {"a": 2.957, "c": 6.12}, "sites": [["Mn", "2g", 0, 0, 0.2261], ["Co", "1c", 0.5, 0.5, 0], ["Pd", "1d", 0.5, 0.5, 0.5]], "relaxed_in": "r²SCAN", "starting_structure": "a calculated one from the Alexandria database"}, "values": {"sites": {"Mn": {"Vzz_1e21_V_per_m2": 0.17, "asymmetry": 0.0, "isotope": "55Mn", "quadrupole_coupling_size_MHz": 1.37, "highest_NQR_line_MHz": 0.412}, "Co": {"Vzz_1e21_V_per_m2": 2.22, "asymmetry": 0.0, "Vzz_axis": "along c", "isotope": "59Co", "quadrupole_coupling_size_MHz": 22.5, "highest_NQR_line_MHz": 4.83}, "Pd": {"Vzz_1e21_V_per_m2": -3.95, "asymmetry": 0.0, "isotope": "105Pd", "quadrupole_coupling_size_MHz": 63.0, "highest_NQR_line_MHz": 18.9}}}, "ground_state": {"method": "r²SCAN", "program": "our DFT code", "energy_above_hull_meV_per_atom": 61, "magnetic_order": "ferromagnetic"}, "notes_on_the_results": {"notes": ["By Löwdin's projections, Co's d orbitals hold 7.90 electrons, and dxy + dx²−y² − (dxz + dyz)/2 − dz² is −0.01, with z along the axis of Vzz. These counts move charge from anions to cations, so they compare only between sites with like neighbours, and to about 0.03 electron. A positive imbalance makes Vzz more positive, but uneven p orbitals, which aren't counted, often outweigh it.", "At Mn and Pd, a coarser mesh of k-points may change the gradient by up to a quarter, or by 0.04 × 10²¹ V/m² where it is small."]}, "run_times": {"this_property": ["Our DFT code, r²SCAN single point with electric field gradients, 2 runs (4 atoms, spin-polarised): 36 s (7,056 k-points) and 76 s (18,772 k-points) on 16 vCPUs (AMD EPYC).", "Our DFT code, r²SCAN single point (4 atoms, 3,872 k-points, spin-polarised): 62 s on 4 vCPUs (AMD EPYC).", "Together these used 34 vCPU-minutes."]}}